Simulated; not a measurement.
{"formula": "Rb2AgBiF6", "space_group": "P2_1/c", "property": "spin–orbit splittings at the band edges", "method": {"name": "r²SCAN with spin–orbit coupling", "program": "dft", "known_error": "In our tests on 11 semiconductors with no atom heavier than tellurium, r²SCAN's split-off energies were typically 5% under the measured ones (in Carrier and Wei, arXiv:cond-mat/0403409), while its gaps are usually too narrow, and its spin splittings have had only one test against measurement (Sakano et al., arXiv:1205.3005)."}, "notes": ["The bands, and so the gap, were made self-consistent with spin–orbit coupling, with no atom moved.", "The crystal has an inversion, which with time reversal keeps every level twofold, so no band's spins are split.", "Coordinates of k are in the reciprocal axes of the conventional cell.", "The remaining notes are on the crystal's structure and ground state.", "r²SCAN puts Cu's and Ag's filled d levels too high, so such a compound's gap is typically 1 to 2 eV too narrow, and can close.", "With spin–orbit coupling a gap in r²SCAN is usually too narrow, so it needn't be nearer the real one than the gap without."], "values": {"r²SCAN_gap_without_the_coupling_eV": 3.25, "r²SCAN_gap_with_the_coupling_eV": 2.8, "valence_top_at": "Γ", "conduction_bottom_at": "zone-boundary point k = (0, 0.5, 0.5)", "valence_spin_splitting_meV": 0, "valence_spin_splitting_coefficient_α_eV_Å": 0, "conduction_spin_splitting_meV": 0, "conduction_spin_splitting_coefficient_α_eV_Å": 0}, "structure": {"cell": {"a": 6.435, "b": 6.572, "c": 11.108, "beta": 124.84}, "sites": [["Rb", "4e", 0.2376, 0.0422, 0.7489], ["Ag", "2a", 0, 0, 0], ["Bi", "2d", 0.5, 0, 0.5], ["F", "4e", 0.1809, 0.1995, 0.4619], ["F", "4e", 0.258, 0.7223, 0.4558], ["F", "4e", 0.3376, 0.0275, 0.2587]], "relaxed_in": "r²SCAN", "starting_structure": "a calculated one from the Open Quantum Materials Database"}, "ground_state": {"method": "r²SCAN", "program": "dft", "energy_above_hull_meV_per_atom": 37, "magnetic_order": "none"}, "notes_on_the_results": {"notes": ["Without the coupling, neither edge is a threefold level that lies clear of the other bands, so no split-off energy is given."]}, "run_times": {"this_property": ["r²SCAN+SOC single point with band energies (20 atoms, 24 k-points, with a search for the band edges over many further k-points): 28 s on 16 vCPUs (Intel Xeon)."]}}